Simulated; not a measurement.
{"formula": "Sc2(SeO3)3", "space_group": "P6_3/m", "property": "refractive index and optical absorption", "method": {"name": "r²SCAN by independent particles, moved to HSE06's gap, without excitons, local fields, phonons or spin–orbit coupling", "program": "dft", "known_error": "In our tests on 54 crystals with direct gaps over 1.2 eV, it missed the refractive index measured below the gap by 3% on average, while Abbe numbers were about a quarter too high, and absorption near the edge was often only half the measured."}, "notes": ["The remaining notes are on the crystal's structure and ground state.", "The gap in r²SCAN is typically 20 to 30% too narrow, by our tests."], "values": {"refractive_index_at_long_wavelengths": 1.79, "electronic_permittivity": 3.21, "refractive_index_at_589_nm": 1.82, "refractive_index_at_589_nm_by_polarisation": {"across c": 1.79, "along c": 1.88}, "birefringence_at_long_wavelengths": 0.082, "birefringence_at_589_nm": 0.086, "abbe_number": 38, "onset_of_direct_absorption_at_1_per_μm_eV": 6.03, "onset_above_band_gap_eV": 0.32, "onset_of_direct_absorption_at_10_per_μm_eV": 6.32, "direct_absorption_at_589_nm_per_μm": 0, "efficiency_of_an_ideal_solar_cell_0.5_μm_thick_by_direct_absorption_percent": 0.0}, "structure": {"cell": {"a": 8.187, "c": 7.671}, "sites": [["Sc", "4f", "1/3", "2/3", 0.0449], ["Se", "6h", 0.3018, 0.0319, 0.25], ["O", "6h", 0.1275, 0.509, 0.25], ["O", "12i", 0.1678, 0.7489, 0.5783]], "relaxed_in": "r²SCAN", "starting_structure": "a measured one from the Crystallography Open Database"}, "ground_state": {"method": "r²SCAN", "program": "dft", "energy_above_hull_meV_per_atom": 0, "magnetic_order": "none"}, "notes_on_the_results": {"notes": ["Every transition is moved up by 1.21 eV, which makes the least direct gap 5.83 eV, as in HSE06. The band gap in HSE06 is 5.71 eV, and without phonons nothing is absorbed between the two.", "The transition across r²SCAN's least direct gap, at Γ, is forbidden or nearly so: its Kane energy 2|p|²/m is under 0.01 eV. The first transition at that point whose mean Kane energy is 1 eV or more lies 0.90 eV higher.", "The polarisations' onsets lie close together: their spread, from where one reaches 1 per μm to where all do, is 0.06 eV.", "Up to 13 eV, the mean ε₂, smoothed, has peaks of 5.6 at 7.6 eV and 3.2 at 11.7 eV.", "The onsets share the error of HSE06's gap. In our tests on crystals other than halides to which it gave 4 to 6 eV, HSE06 missed 14 measured band gaps by 0.4 eV on average, nearly always too narrow, and 28 edges of absorption by as much, either way."]}, "run_times": {"this_property": ["HSE06 single point with band energies (28 atoms, 3×3×3 k-mesh, bands at 1 k-point): 33 s on 16 vCPUs (AMD EPYC).", "r²SCAN single point with independent-particle optics, 2 runs (28 atoms, 4×4×4 k-mesh): 33 s (1 k-point for the optics, 76 empty bands) and 14 min (112 empty bands) on 4 vCPUs (AMD EPYC).", "Together these used 67 vCPU-minutes."]}}